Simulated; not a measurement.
{"molecule": "V(NtBu)I3", "what": "The cross section and rate for the ionisation of (tert-butylimido)triiodovanadium by electrons, with its polarisability, in the gas", "formula": "C4H9I3NV", "ligands": {"NtBu": "tert-butylimido"}, "about": "Each species is calculated as one molecule in vacuum, in its lowest form found. Molecules are chosen to fill series, and some have never been made.", "series": ["The ions of V(NtBu)X3, in the gas"], "method": {"structure": "The lowest form found of the neutral, a singlet, from starts that the learned potential OrbMol-v2 proposed. It was relaxed in ωB97X-D3(BJ), in PySCF.", "cross_section": "The binary-encounter-Bethe (BEB) model of Kim and Rudd (Phys. Rev. A 50, 3954), a formula with no fitted constant, on the binding and kinetic energies of Hartree–Fock orbitals from PySCF 2.15.1. Those are in def2-TZVP. The level with the largest share (92%) of the orbital that ωB97X-D3(BJ)'s ion lacks is moved to ωB97M-V's vertical ionisation energy, as is any that lies above that, and the others keep Hartree–Fock's energies, which are often too deep. The rates depend strongly on those levels, so they're rougher than the peak. It's the total over all the ions that a collision gives, but leaves out excitation followed by autoionisation. Orbitals of like energies are listed together. Atoms beyond Ne have that basis uncontracted, and SBKJC core potentials, after Huo and Kim (Chem. Phys. Lett. 319, 576). Ionisation from those cores is left out.", "on_G₀W₀'s_levels": "The same sum, on ωB97X-D3(BJ)'s orbitals in that basis, with their binding energies from PySCF's G₀W₀ (density-fitted, by analytic continuation), and with no level moved. Each estimates a band of the photoelectron spectrum, without spin–orbit coupling, though beyond about 20 eV a real band often breaks up into satellites. Levels that DFT puts deeper than 40 eV only keep DFT's energies, and are marked so. A level's make-up is Löwdin's, in the free atoms' orbitals.", "dipole_and_polarisability": "ωB97M-V without its VV10 term, in PySCF, with all electrons in x2c-TZVPPall and diffuse functions. The polarisability is the electronic part alone, from the dipole in small static fields."}, "checks_against_measurements": ["On 1 measured peak cross section of a transition metal's compound, BEB on Hartree–Fock's levels is off by 0.30 Å² (2.0%), but that is too few to judge. BEB on G₀W₀'s levels is off by 9.7%.", "The rates, and the cross sections away from the peak, aren't checked.", "On 23 measured first photoelectron bands of transition metals' compounds (mostly closed shells), G₀W₀ is off by a mean of 0.25 eV (2.6%) and at most 0.7 eV, which passes the limit of 5% that was set beforehand. Their deeper levels aren't checked.", "On 16 measured polarisabilities (of hydrides, halides, three metallocenes and OsO4), ωB97M-V is off by a mean of 0.31 Å³ (3.6%), which passes the limit of 6% that was set beforehand, as do its trends. It had no case like this one, so this counts as unchecked."], "doubts": ["Some of these results are doubtful; see the notes after them."], "vertical_ionisation_energy_eV": {"ωB97M-V": 8.81, "PBE0-D3(BJ)": 8.5, "r²SCAN-D4": 8.31, "B2GP-PLYP-D3(BJ)": 8.67}, "Hartree–Fock_orbitals_[binding_eV,kinetic_eV,electrons]": [[9.6, 13.9, 2, "moved to the ionisation energy"], [9.7, 19.1, 4], [10.8, 13.8, 2], [11.0, 15.6, 4], [11.7, 25.7, 4], [12.5, 18.1, 2], [13.0, 50.8, 4], [14.3, 37.7, 4], [14.7, 28.6, 2], [14.9, 41.3, 2], [15.8, 28.8, 4], [17.4, 29.0, 4], [18.1, 37.5, 2], [21.2, 48.2, 2], [24.1, 11.5, 6], [26.2, 34.9, 4], [28.0, 49.0, 2], [33.1, 46.2, 2], [60.2, 75.3, 6], [93.0, 41.5, 2], [306.5, 435.9, 8], [425.7, 602.0, 2]], "BEB_cross_section_Å²": {"10 eV": 0.454, "12 eV": 2.34, "15 eV": 6.56, "20 eV": 13.5, "30 eV": 22.4, "50 eV": 28.7, "70 eV": 29.4, "100 eV": 27.9, "200 eV": 21.4, "500 eV": 12.3, "1000 eV": 7.37}, "its_peak": {"eV": 66, "Å²": 29.5}, "BEB_rate_coefficient_for_Maxwellian_electrons_m³_per_s": {"kT = 2 eV": {"value": 1.2e-15, "with_the_methods'_highest_and_lowest_ionisation_energies": [1.2e-15, 1.4e-15]}, "kT = 3 eV": {"value": 8.7e-15, "with_the_methods'_highest_and_lowest_ionisation_energies": [8.7e-15, 9.3e-15]}, "kT = 5 eV": {"value": 5e-14, "with_the_methods'_highest_and_lowest_ionisation_energies": [5e-14, 5.2e-14]}, "kT = 10 eV": {"value": 2.3e-13, "with_the_methods'_highest_and_lowest_ionisation_energies": [2.3e-13, 2.4e-13]}}, "on_G₀W₀'s_levels": {"G₀W₀_levels_[binding_eV,kinetic_eV,electrons,make-up]": [[9.1, 14.1, 2, "100% I 5p"], [9.1, 21.4, 4, "87% I 5p"], [10.2, 14.5, 2, "93% I 5p"], [10.3, 16.1, 4, "89% I 5p"], [10.7, 32.4, 4, "72% I 5p, 20% V 3d"], [11.4, 51.2, 4, "32% C 2p, 29% V 3d"], [11.5, 20.4, 2, "75% I 5p"], [13.0, 38.1, 4, "48% C 2p, 28% H 1s"], [13.4, 45.2, 2, "44% C 2p, 25% H 1s"], [13.7, 29.3, 2, "57% C 2p, 41% H 1s"], [14.5, 29.5, 4, "54% C 2p, 31% H 1s"], [15.9, 29.7, 4, "62% C 2p, 22% H 1s"], [16.2, 39.6, 2, "50% C 2p"], [18.4, 49.0, 2, "23% C 2p, 21% C 2s"], [20.6, 11.9, 6, "91% I 5s"], [23.0, 35.6, 4, "47% C 2s, 31% H 1s"], [23.7, 49.2, 2, "29% N 2s, 28% C 2s"], [27.7, 45.6, 2, "42% C 2s, 28% N 2s"], [51.1, 74.0, 6, "98% V 3p", "DFT's"], [78.6, 40.8, 2, "96% V 3s", "DFT's"], [280.4, 435.5, 8, "99% C 1s", "DFT's"], [393.8, 601.3, 2, "100% N 1s", "DFT's"]], "BEB_cross_section_Å²": {"10 eV": 0.586, "12 eV": 3.31, "15 eV": 8.43, "20 eV": 16.3, "30 eV": 26.2, "50 eV": 32.8, "70 eV": 33.4, "100 eV": 31.5, "200 eV": 24.0, "500 eV": 13.7, "1000 eV": 8.19}, "its_peak": {"eV": 63, "Å²": 33.5}, "BEB_rate_coefficient_for_Maxwellian_electrons_m³_per_s": {"kT = 2 eV": 1.6e-15, "kT = 3 eV": 1.1e-14, "kT = 5 eV": 6.2e-14, "kT = 10 eV": 2.8e-13}, "agreement": "Its first level, at 9.09 eV, is within 1% of ωB97M-V's vertical ionisation energy without its spin–orbit shift. Its peak is 14% above that on Hartree–Fock's levels, and its rate at kT = 3 eV is 27% above theirs."}, "in_ωB97M-V": {"dipole_moment_D": 3.97, "mean_polarisability_Å³": 30.8}, "atoms_in_ωB97X-D3(BJ)_Å": "V 0.000 0.000 0.000; C -1.628 -3.320 0.702; C -2.182 -1.899 0.857; C -3.384 -1.658 -0.064; C -2.518 -1.579 2.318; N -1.136 -0.983 0.446; H -2.394 -4.049 1.005; H -0.737 -3.460 1.331; H -1.348 -3.515 -0.344; H -3.112 -1.843 -1.114; H -3.739 -0.620 0.024; H -4.204 -2.337 0.214; H -2.868 -0.541 2.418; H -3.312 -2.256 2.670; H -1.632 -1.710 2.957; I 0.437 1.415 1.994; I -0.962 1.244 -1.923; I 1.905 -1.473 -0.607", "notes_on_the_results": {"doubts": ["The spin–orbit shift, which is only rough for a transition metal's ions, is 0.30 eV for the vertical ionisation energy.", "In the reference determinant of B2GP-PLYP-D3(BJ), V(NtBu)I3⁺ at the neutral's structure is a mixture of spins (⟨S²⟩ is 0.93, against 0.75 for a pure doublet), which makes B2GP-PLYP-D3(BJ) less sure.", "In PBE0-D3(BJ) and r²SCAN-D4, V(NtBu)I3⁺ at the neutral's structure slid away from the electronic state that it started in."]}, "run_times": ["ωB97X-D3(BJ) relaxations of a neutral species, with its vibrations, and its single points in four functionals and with spin–orbit coupling, and its ions at that structure, its Hartree–Fock orbitals and its dipole in small fields, in PySCF (18 atoms): 1,906 s on 16 vCPUs (AMD EPYC).", "ωB97X-D3(BJ) single points of a neutral and its cation, with the neutral's Hartree–Fock orbitals and G0W0 levels, in PySCF (18 atoms): 641 s on 16 vCPUs (AMD EPYC)."]}